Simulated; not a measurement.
{"material": "Pnma LaLuO₃(100) on Im-3m Fe(110)", "what": "A dielectric film's permittivity, and the inverse capacitance of its ideal interface, calculated in r²SCAN+rVV10", "check_against_measurements": "The interface capacitance from this method failed its check against measurements, so it is only an ideal, abrupt interface's and shouldn't be taken for a real device's. On six measured capacitors it did worse than guessing, being about 60 m²/F too low for two of amorphous Al₂O₃, for which sapphire stood in, and from 7 too low to 9 too high for the others. The permittivities were far better than guessing, but also missed the bars that were set beforehand: the static one through a few crystals with soft modes, and the electronic one narrowly.", "cell": {"method": "Both lattices are from r²SCAN+rVV10 in VASP, and the electrode is strained to fit the film. This is the pair's smallest fit, whose faces needn't be those that would grow. The learned potential PET-MAD, with D3's dispersion, relaxed 32 placings and chose the endings and how the two lie. The potential has no spin, so it held the electrode rigid, with stand-ins for any Fe or Co. r²SCAN+rVV10 in our DFT code then relaxed the stack to 0.01 eV/Å, within any symmetry that it nearly had, and with the electrode's last 3 Å held where that potential left it. In DFT the electrode started as a ferromagnet. It wasn't searched for unstable modes, and nothing tests whether the two would react.", "film": {"bulk_lattice_lengths_A": [5.956, 8.295, 5.778], "atoms": 90, "thickness_between_outer_atoms_A": 26.1, "plane_at_the_interface_before_relaxing": "2 O"}, "electrode": {"bulk_lattice_lengths_A": [2.855, 2.855, 2.855], "atoms": 40, "thickness_between_outer_atoms_A": 8.0, "plane_at_the_interface_before_relaxing": "8 Fe", "strain_in_the_plane": "+2.7% and +1.2%"}, "shortest_distance_across": "2.11 Å, from the electrode's Fe to the film's O"}, "definitions": "The permittivity is along the film's normal. For a film of thickness t, 1/C per area is t/(ε ε₀) plus this one interface's inverse capacitance, and a capacitor's other interface adds its own. t counts from where the film would begin if all its atoms had the density of its middle, and each Å by which that plane is moved into the film adds 11.29/ε m²/F. A negative value only means that the film acts thinner than t. The added oxide thickness is the same quantity in Å of SiO₂. The electrode's imperfect screening is included. A small part of that, the Fermi level's rise within its bands, was worked out from its levels outside the program. Here t counts from 1.13 Å above the electrode's highest atom. Our DFT code's own output counts t from the input's dielectric_boundary, midway between the two sides, and lacks that small part, so it prints another value.", "with_relaxed_ions": {"method": "r²SCAN+rVV10, on 5×3 k-points with 0.15 eV of Gaussian smearing. A charged sheet over the film draws in 3×10¹² electrons per cm², and the values come from a straight line through the potential's change in the film. The ions relax in its field, at 0 K, with the film free along its normal and in shear but clamped in its plane. Constant forces cancel those that the first relaxation left.", "program": "Our DFT code (PAW, 500 eV)", "known_error": "The permittivity was a median of 4% from measurements at room temperature, on 39 crystals, but four of the five measured above 30 came out 18 to 110% too high. The inverse capacitance failed its check, and in trials on about 40 stacks a thicker film, a tighter relaxation or an electrode's finer k-mesh moved it by up to 0.8 m²/F, but for one that then fell into another structure.", "warnings": ["Some of these results are doubtful; see the notes after them."], "why_null": "The film is too thin or uneven for one permittivity, which varies by 8% in its middle.", "moment_of_the_cell_bohr_magnetons": 108.8, "errors_from_the_lines_bend_and_any_leak_alone": {"permittivity": 2.0, "inverse_capacitance_m2_per_F": 0.5}, "static_permittivity": null, "inverse_interface_capacitance_m2_per_F": -1.4, "added_oxide_thickness_A": -0.5, "notes_on_the_results": {"warnings": ["The gate stack's results may be inaccurate because the permittivity varies by 8.3% near the middle of the film. Use a thicker film of one material."]}}, "with_frozen_ions": {"method": "r²SCAN+rVV10, on 5×3 k-points with 0.15 eV of Gaussian smearing. A charged sheet over the film draws in 3×10¹² electrons per cm², and the values come from a straight line through the potential's change in the film. The ions are frozen.", "program": "Our DFT code (PAW, 500 eV)", "known_error": "The permittivity was 5% too high on average, against 36 measured crystals. This inverse capacitance wasn't compared with measurements. A k-mesh twice as fine moved it by up to 0.3 m²/F on ten electrodes. VASP repeated it within 0.5 on five of the six stacks that had a value in both codes.", "moment_of_the_cell_bohr_magnetons": 108.8, "errors_from_the_lines_bend_and_any_leak_alone": {"permittivity": 0.0005, "inverse_capacitance_m2_per_F": 0.004}, "electronic_permittivity": 4.44, "inverse_interface_capacitance_m2_per_F": -1.1, "added_oxide_thickness_A": -0.4}, "bulk_crystal": {"method": "The dielectric response of the film's bulk crystal in r²SCAN+rVV10, along the film's normal, at 0 K and in a fixed cell", "program": "our DFT code", "known_error": "Against measurements, the electronic value was 5% too high on average (41 crystals). The static one was a median of 5% off (43), but up to 60% too high where a mode is soft, and over three times too high in rutile.", "warnings": ["Some of these results are doubtful; see the notes after them."], "pressure_at_this_lattice_GPa": 2.5, "static_permittivity": 25.0, "electronic_permittivity": 4.44, "notes_on_the_results": {"warnings": ["The static dielectric tensor may be off by 0.1% because a polar mode is soft. Rerun with .accuracy('high') and without any SCF tolerance, then compare the two tensors."]}}, "structure": {"about": "As relaxed above. The first 90 atoms are the film's.", "cell_in_the_plane_A": [[5.778, 0.0], [0.0, 8.295]], "symbols": "O O La O Lu Lu O La O O O O La O Lu Lu O La O O O O La O Lu Lu O La O O O O La O Lu Lu O La O O O O La O Lu Lu O La O O O O La O Lu Lu O La O O O O La O Lu Lu O La O O O O La O Lu Lu O La O O O O La O Lu Lu O La O O Fe Fe Fe Fe Fe Fe Fe Fe Fe Fe Fe Fe Fe Fe Fe Fe Fe Fe Fe Fe Fe Fe Fe Fe Fe Fe Fe Fe Fe Fe Fe Fe Fe Fe Fe Fe Fe Fe Fe Fe", "positions_A": "3.62 4.01 41.54; 3.62 0.14 41.54; 2.89 6.22 40.89; 0.54 2.08 41.06; 5.56 0.11 40.65; 5.56 4.05 40.65; 5.20 6.22 40.55; 2.78 2.08 40.55; 1.59 4.69 39.51; 1.59 7.76 39.51; 4.64 3.67 38.83; 4.64 0.49 38.83; 0.06 6.22 38.05; 2.12 2.08 38.06; 2.80 0.02 37.74; 2.80 4.14 37.74; 3.49 6.22 37.54; 5.64 2.08 37.36; 1.08 4.68 36.51; 1.08 7.77 36.51; 3.93 3.63 35.89; 3.93 0.52 35.89; 2.72 6.22 35.05; 0.62 2.08 35.00; -0.08 -0.01 34.70; -0.08 4.16 34.70; 5.00 6.22 34.41; 2.90 2.08 34.40; 1.70 4.69 33.53; 1.70 7.76 33.53; 4.59 3.63 32.88; 4.59 0.53 32.88; 0.01 6.22 32.00; 2.12 2.08 32.01; 2.82 0.00 31.70; 2.82 4.15 31.70; 3.51 6.22 31.39; 5.62 2.08 31.39; 1.05 4.67 30.52; 1.05 7.78 30.52; 3.94 3.63 29.87; 3.94 0.53 29.87; 2.74 6.22 29.00; 0.62 2.08 28.99; -0.07 0.00 28.69; -0.07 4.15 28.69; 5.02 6.22 28.39; 2.90 2.08 28.38; 1.70 4.67 27.52; 1.70 7.78 27.52; 4.59 3.63 26.86; 4.59 0.53 26.86; 0.01 6.22 26.00; 2.13 2.08 25.97; 2.82 0.00 25.68; 2.82 4.15 25.68; 3.52 6.22 25.37; 5.62 2.08 25.37; 1.04 4.67 24.51; 1.04 7.78 24.51; 3.94 3.63 23.86; 3.94 0.52 23.86; 2.75 6.22 22.97; 0.61 2.08 22.96; -0.07 -0.02 22.67; -0.07 4.17 22.67; 5.02 6.22 22.33; 2.89 2.08 22.40; 1.72 4.64 21.53; 1.72 7.81 21.53; 4.61 3.65 20.85; 4.61 0.51 20.85; -0.03 6.22 19.83; 2.17 2.08 19.94; 2.83 8.29 19.72; 2.83 4.16 19.72; 3.45 6.22 19.45; 5.64 2.08 19.41; 1.11 4.61 18.46; 1.11 7.84 18.46; 3.94 3.68 17.85; 3.94 0.47 17.85; 2.80 6.22 17.02; 0.47 2.08 17.11; 5.70 8.25 16.68; 5.70 4.20 16.68; 5.08 6.22 16.98; 2.73 2.08 16.65; 1.84 4.46 15.47; 1.84 7.98 15.47; 1.91 2.08 6.00; 3.35 2.08 7.98; 1.91 2.08 9.95; 3.37 2.08 11.91; 1.93 2.08 13.75; 1.91 6.22 6.00; 3.35 6.22 7.98; 1.91 6.22 9.97; 3.35 6.22 11.96; 1.88 6.22 13.97; 3.35 4.15 6.00; 4.80 4.15 7.98; 3.36 4.15 9.96; 4.78 4.16 11.96; 3.37 4.16 14.02; 4.80 2.08 6.00; 0.47 2.08 7.98; 4.80 2.08 9.94; 0.44 2.08 11.91; 4.80 2.08 13.93; 3.35 0.00 6.00; 4.80 0.00 7.98; 3.36 0.00 9.96; 4.78 -0.01 11.96; 3.37 -0.01 14.02; 4.80 6.22 6.00; 0.47 6.22 7.98; 4.79 6.22 9.97; 0.46 6.22 11.95; 4.80 6.22 13.92; 0.47 4.15 6.00; 1.91 4.15 7.98; 0.46 4.15 9.96; 1.92 4.16 11.94; 0.47 4.15 13.89; 0.47 0.00 6.00; 1.91 0.00 7.98; 0.46 0.00 9.96; 1.92 0.00 11.94; 0.47 0.01 13.89"}, "run_times": ["structure search with the learned potential PET-MAD and D3 (130 atoms): 141 s on 16 vCPUs (AMD EPYC).", "r²SCAN+rVV10 relaxation of the stack in our DFT code, with no result: 432 s on 16 vCPUs (AMD EPYC).", "r²SCAN+rVV10 relaxation of the stack in our DFT code (130 atoms): 1,618 s on 32 vCPUs (AMD EPYC).", "r²SCAN+rVV10 gating of the stack with frozen ions in our DFT code (130 atoms): 1,326 s on 32 vCPUs (AMD EPYC).", "r²SCAN+rVV10 gating of the stack with relaxed ions in our DFT code (130 atoms): 6,519 s on 60 vCPUs (Intel Xeon).", "r²SCAN+rVV10 dielectric response of the bulk crystal in our DFT code (20 atoms): 229 s on 16 vCPUs (AMD EPYC)."]}